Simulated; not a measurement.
{"formula": "CoOF3", "space_group": "C2/m", "property": "relaxed structure and formation energy", "method": {"name": "r²SCAN+U+rVV10 (U = 2.3 eV on Co)", "program": "dft", "known_error": "On oxides and halides with a U in our tests, it missed measured formation enthalpies by 0.03 eV per atom and volumes by 2% on average; but in 131 F-rich crystals, r²SCAN+rVV10, mostly without a U, made every volume smaller than the measured one, by 6% on average. Its competing phases and elements may have used any of our builds. Put on one zero, their energies agreed within 0.13 meV per atom in nine of ten, but about one magnetic run in fifty ended in another state."}, "notes": ["The hull is built from a list of measured and predicted phases of these elements, in the same method. Most of those were relaxed by a learned potential and then loosely by DFT, which in a few left the potential's cell as it was.", "The energies of the metals with a U, and of O₂, F₂ and Cl₂, each have a shift that is fitted to measured formation enthalpies.", "In our tests on fluorides of Cr and Co, the method favoured the metal's higher valence by about 0.2 eV per metal atom, which bears on the energy above the hull.", "A label such as F1 counts that element's sites, in the structure's order.", "The formation energy is relative to Co's fitted energy, O₂'s fitted energy and F₂'s fitted energy.", "Our list of phases has no other structure of this formula, so none was compared.", "A non-collinear magnetic order, of which none was calculated, may be lower.", "Its gap is called direct or indirect in the zone of the magnetic cell, which is twice as large as the crystal's primitive cell and folds its bands.", "In our tests on five chlorides and bromides, the gap in r²SCAN with a U was up to 1.5 eV too narrow. We have tested no fluoride, whose gap may be several eV too narrow.", "r²SCAN+U+rVV10 can choose the wrong magnetic order, or give one to a crystal that really has none."], "caution": "Some of these results are doubtful; see the notes after them.", "values": {"formation_energy_eV_per_atom": -1.554, "energy_above_hull_meV_per_atom": 138, "band_gap_eV": 1.15, "gap_is_direct": false, "least_direct_gap_eV": 1.19, "density_g_per_cm3": 3.75, "volume_Å3_per_atom": 11.68, "magnetic_order": "antiferromagnetic", "kind_of_order_is_decided_in_this_method": false, "net_moment_μB_per_formula_unit": 0.0, "dimensions_of_bonding": 2, "is_polar": false, "nearest_neighbours_Å": {"O–O": 1.21, "Co–F": 1.91}, "neighbours": {"Co": "6 F (3 at 1.91, 2 at 1.97 and 1 at 1.98 Å) [distorted CoF₆ trigonal prism]", "O": "1 O at 1.21 Å", "F1": "2 Co at 1.91 and 1.98 Å (107° apart)", "F2": "2 Co at 1.91 and 1.97 Å (108° apart)"}, "shortest_distances_of_other_pairs_Å": {"Co–Co": 3.13}, "lowest_mixture_of_other_formulas": [{"formula": "CoF3", "space_group": "C2/c", "share_of_atoms": 0.8, "formation_energy_eV_per_atom": -2.114}, {"formula": "O2", "share_of_atoms": 0.2}], "energy_above_that_mixture_meV_per_atom": 138}, "structure": {"cell": {"a": 9.242, "b": 5.518, "c": 4.82, "beta": 108.19}, "sites": [["Co", "4i", 0.1682, 0, 0.493], ["O", "4i", 0.4507, 0, 0.3834], ["F", "4i", 0.0485, 0, 0.7512], ["F", "8j", 0.1911, 0.2647, 0.2537]], "relaxed_in": "r²SCAN+U+rVV10 (U = 2.3 eV on Co)", "before_relaxation": {"source": "a calculated one from the Alexandria database", "space_group": "C2/m", "cell": {"a": 9.547, "b": 5.512, "c": 5.35, "beta": 108.95}, "sites": [["Co", "4i", 0.1666, 0, 0.4993], ["O", "4i", 0.4673, 0, 0.3797], ["F", "4i", 0.044, 0, 0.7292], ["F", "8j", 0.2024, 0.2543, 0.2707]]}}, "notes_on_the_results": {"notes": ["DFT reaches this structure both by itself and after a learned potential has taken the relaxation's first steps. No distortion of lower symmetry was looked for, except any that an order of spins or orbitals brings, so the crystal may be unstable against one.", "Through its 6 F, Co shares edges with 3 Co. That count leaves out O.", "The strongest bonds, judged by their lengths, form layers and separate O₂ groups, and the shortest contact between those is O–F at 2.71 Å.", "The crystal holds O₂ or O₃ units that are hardly reduced. They gain from oxygen's fitted energy without having reacted, so it looks more stable than it is.", "Occupations of the d shells' natural orbitals, out of 1 for each spin, with U = 2.3 eV on Co: Co, majority 1.00 × 2, 0.99 × 3 and minority 0.99, 0.22, 0.20, 0.18 × 2.", "The electrons with a U may settle in several states, and this is the lowest that a search found in this cell."]}, "run_times": {"relaxation_and_ground_state": ["The learned potential PET-OMat, first guess at the structure, which DFT may not use (10 atoms): 17 s on 4 vCPUs (AMD EPYC).", "r²SCAN+U+rVV10 single point, 2 runs (10 atoms, spin-polarised): 13 s (75 k-points) and 18 s (64 k-points) on 4 vCPUs (AMD EPYC).", "r²SCAN+U+rVV10 search for the lowest filling of the orbitals, 3 runs (spin-polarised, light settings): from 22 s (20 atoms, 12 k-points) to 58 s (10 atoms, 3×3×3 k-mesh) on 4 vCPUs (AMD EPYC), summing to 2.0 min.", "r²SCAN+U+rVV10 single point, 9 runs: from 8 s (10 atoms, 162 k-points, light settings) to 19 s (10 atoms, 162 k-points, spin-polarised, light settings) on 4 vCPUs (AMD EPYC), summing to 1.8 min.", "r²SCAN+U+rVV10 single point, 24 runs (spin-polarised): from 7 s (10 atoms, 180 k-points, light settings) to 36 s (20 atoms, 96 k-points, light settings) on 16 vCPUs (AMD EPYC), summing to 6.0 min.", "r²SCAN+U+rVV10 relaxation, 12 runs: from 9 s (10 atoms, 84 k-points, spin-polarised, 2 steps) to 34 s (10 atoms, 162 k-points, 17 steps) on 16 vCPUs (AMD EPYC), summing to 4.1 min.", "r²SCAN+U+rVV10 single point with band energies, 2 runs (20 atoms, 168 k-points, spin-polarised): 18 s (bands at 50 k-points) and 23 s (bands at 97 k-points) on 16 vCPUs (AMD EPYC).", "Together these used 3.2 vCPU-hours."]}}